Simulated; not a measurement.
{"formula": "PbSnTe2", "space_group": "R3m", "property": "point defect", "of": {"defect": "F on Te's site", "site": ["Te", "3a", 0, 0, 0.7713]}, "method": {"name": "r²SCAN+rVV10 supercell at one k-point, searched from several starting structures in PBEsol, corrected for its size, and set against HSE06's band edges", "program": "VASP 6.6.1, with our DFT code for the band edges and the permittivity, and pydefect 0.10.1 for the correction", "known_error": "Twenty donors' levels were 0.15 eV from measured ones on average, but the seven deeper than 0.1 eV were 0.4 off and the worst 1.4; formation energies were 0.5 eV off for Schottky and Frenkel pairs, nearly all in halides, and a like calculation of neutral oxygen vacancies was 0.8 eV off."}, "notes": ["Charges from +1 to −1 were calculated, in a supercell of 48 atoms whose images lie 12.2 Å apart. There, at one mean-value k-point, away from Γ, VASP relaxed 13 defect structures with PBEsol, and then, with r²SCAN+rVV10, the best at each charge that the defect held. A relaxation stops, often at its first step in the second functional, once it is predicted to gain under 4 meV more in the first or 8 meV in the second, and that gain is counted. One that runs out of steps may have up to 50 meV left. The size correction (after Kumagai and Oba) uses a static permittivity of 37 to 45 by axis. Of two sites it is on the one that is lowest at a charge of +1, by 0.11 eV in PBEsol. Its other charges were started only there, and on another site its levels may differ.", "Only the nearest neighbours are listed, so longer bonds may be left out.", "The remaining notes are on the crystal's structure and ground state.", "Without spin–orbit coupling, the gap in r²SCAN+rVV10 of a compound of Pb, Bi or Po can be far wider than the real one, as it is in PbTe and Bi₂Te₃.", "With spin–orbit coupling a gap in r²SCAN+rVV10 is usually too narrow, so it needn't be nearer the real one than the gap without."], "caution": "Some of these results are doubtful; see the notes after them.", "structure": {"cell": {"a": 4.42, "c": 24.235}, "sites": [["Pb", "3a", 0, 0, 0], ["Sn", "3a", 0, 0, 0.172], ["Te", "3a", 0, 0, 0.5937], ["Te", "3a", 0, 0, 0.7713]], "relaxed_in": "r²SCAN+rVV10", "starting_structure": "a calculated one from the Alexandria database"}, "values": {"host_band_gap_eV": 0.53, "stable_charges": [1, -1], "transition_levels": [{"charges": "+1/-1", "above_valence_band_eV": 0.31, "below_conduction_band_eV": 0.22}], "formation_energy_with_fermi_level_at_valence_band_top_eV": {"+1": 0.77, "-1": 1.39}, "formation_energy_with_fermi_level_in_mid_gap_eV": 1.04, "growth_for_these_energies": {"favours_the_defect": "most", "chemical_potentials_from_elements_at_0_K_eV": {"F": -3.69, "Te": -0.57}, "in_equilibrium_with": ["the phases into which the crystal would decompose, in its place", "elemental Sn", "solid PbTe from the Materials Project", "solid SnTe from the Materials Project", "solid PbSnF₄ from the Materials Project"]}}, "ground_state": {"method": "r²SCAN+rVV10", "program": "our DFT code", "energy_above_hull_meV_per_atom": 58, "magnetic_order": "none"}, "notes_on_the_results": {"notes": ["Aligned by the mean electrostatic potential, HSE06's valence-band top lies 0.09 eV below r²SCAN+rVV10's, and its conduction-band bottom 0.10 eV above r²SCAN+rVV10's, whose gap is 0.34 eV with the supercell's settings. Spin–orbit coupling is left out, and may narrow that gap by up to about 1 eV. Unless it is said below, a deep level stays put while those edges move, so its depth changes by that edge's shift.", "The level (+1/−1) takes more than one electron at once (negative U), and there the charge 0 lies 0.21 eV higher by a hydrogen-like estimate.", "At a charge of +1, it has 1 Sn at 2.12 Å and 3 Pb at 2.59 to 3.78 Å, where Te had 3 Sn at 3.03 Å and 3 Pb at 3.60 Å (of which 2 Sn are now 3.74 to 4.34 Å away), and lies 1.3 Å off the site, and one Sn atom has moved 1.1 Å towards the defect's site. At a charge of −1, it has 1 Sn at 2.11 Å and 3 Pb at 2.58 to 3.54 Å, where Te had 3 Sn at 3.03 Å and 3 Pb at 3.60 Å (of which 2 Sn are now 3.86 to 4.12 Å away), and lies 1.2 Å off the site, and one Sn atom has moved 1.1 Å towards the defect's site.", "These energies put the crystal 58 meV per atom above its competing phases of other formulas, so it is taken as level with them, which narrows the chemical potentials' range or fixes them.", "F₂ is taken as no richer than at 1000 K and 1 bar, and all else is at 0 K. No growth is in equilibrium with so unstable a crystal. Its own atoms' chemical potentials are on average 0.06 eV higher than those that are used, and one element's may be many times that, which would shift the formation energies, but not the levels.", "The remaining notes are on the crystal's structure and ground state.", "Another structure of this formula, one from the Materials Project in space group R-3m, lies 53 meV per atom below the crystal."]}, "run_times": {"this_property": ["Our DFT code, r²SCAN single point, 2 runs (4 atoms): 5 s (75 k-points) and 8 s (338 k-points) on 4 vCPUs (AMD EPYC).", "Our DFT code, r²SCAN single point with band energies, 5 runs (4 atoms, 196 k-points): from 5 s (bands at 4 k-points) to 13 s (bands at 99 k-points) on 4 vCPUs (AMD EPYC), summing to 41 s.", "Our DFT code, HSE06 single point with band energies (4 atoms, 108 k-points, bands at 9 k-points): 86 s on 16 vCPUs (AMD EPYC).", "Our DFT code, r²SCAN DFPT Γ-point phonons, permittivity and Born charges with their ground state (4 atoms, 196 k-points, 784-point k-mesh for the density and further k-points of its own for the field's response): 44 s on 16 vCPUs (AMD EPYC).", "pydefect, finite-size charge corrections, 11 runs: 2 to 3 s each on 4 vCPUs, summing to 26 s.", "Its runs, timed or not, include those on the perfect crystal, and any on an element, but not those behind its hull of competing phases."]}}